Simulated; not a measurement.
{"formula": "Ag9Au4Zn11", "space_group": "Cmmm", "property": "relaxed structure and formation energy", "method": {"name": "r²SCAN", "program": "dft", "known_error": "On alloys and other crystals with few anions or none in our tests, it missed measured formation enthalpies by 0.05 eV per atom and volumes by 1.5% on average. Its competing phases and elements may have used any of our builds. Put on one zero, their energies agreed within 0.13 meV per atom in nine of ten, but about one magnetic run in fifty ended in another state."}, "notes": ["DFT took every step of the relaxation. No distortion of lower symmetry was looked for, except any that an order of spins or orbitals brings, so the crystal may be unstable against one.", "The values with spin–orbit coupling rest on a further run, with no atom moved. All the others leave it out.", "The hull is built from a list of measured and predicted phases of these elements, in the same method. Most of those were relaxed by a learned potential and then loosely by DFT, which in a few left the potential's cell as it was.", "In our tests the cohesive energies of 22 transition metals missed by 0.4 eV per atom on average, and a compound carries its elements' errors in proportion.", "The states at the Fermi level are averaged over about 0.1 eV.", "A label such as Ag1 counts that element's sites, in the structure's order.", "The formation energy is relative to fcc Ag, fcc Au and hcp Zn.", "Our list of phases has no other structure of this formula, so none was compared."], "structure": {"cell": {"a": 14.007, "b": 18.658, "c": 2.929}, "sites": [["Ag", "2a", 0, 0, 0], ["Ag", "8p", 0.1032, 0.2514, 0], ["Ag", "8p", 0.1342, 0.4202, 0], ["Au", "8p", 0.1483, 0.099, 0], ["Zn", "2c", 0.5, 0, 0.5], ["Zn", "4h", 0.2346, 0, 0.5], ["Zn", "4j", 0, 0.1444, 0.5], ["Zn", "4j", 0, 0.3486, 0.5], ["Zn", "8q", 0.2394, 0.3186, 0.5]], "relaxed_in": "r²SCAN", "before_relaxation": {"source": "a calculated one from the Alexandria database", "space_group": "Cmmm", "cell": {"a": 14.209, "b": 18.842, "c": 2.969}, "sites": [["Ag", "2a", 0, 0, 0], ["Ag", "8p", 0.1036, 0.2496, 0], ["Ag", "8p", 0.1328, 0.4194, 0], ["Au", "8p", 0.149, 0.0976, 0], ["Zn", "2c", 0.5, 0, 0.5], ["Zn", "4h", 0.2379, 0, 0.5], ["Zn", "4j", 0, 0.1421, 0.5], ["Zn", "4j", 0, 0.3462, 0.5], ["Zn", "8q", 0.2394, 0.3188, 0.5]]}}, "values": {"formation_energy_eV_per_atom": -0.086, "energy_above_hull_meV_per_atom": 33, "cohesive_energy_eV_per_atom": 2.41, "band_gap_eV": 0.0, "states_at_fermi_level_per_eV_per_atom": 0.24, "unenhanced_sommerfeld_coefficient_mJ_per_K2_per_mol_of_atoms": 0.56, "density_g_per_cm3": 10.75, "volume_Å3_per_atom": 15.95, "magnetic_order": "none", "formation_energy_with_spin_orbit_eV_per_atom": -0.091, "band_gap_with_spin_orbit_eV": 0.0, "states_at_fermi_level_with_spin_orbit_per_eV_per_atom": 0.23, "dimensions_of_bonding": 3, "is_polar": false, "nearest_neighbours_Å": {"Zn–Zn": 2.58, "Au–Zn": 2.64, "Ag–Zn": 2.71, "Ag–Au": 2.78}, "neighbours": {"Ag1": "4 Au at 2.78 Å, 2 Ag at 2.93 Å and 4 Zn at 3.07 Å", "Ag2": "8 Zn at 2.71 to 2.95 Å, 4 Ag (1 at 2.89, 2 at 2.93 and 1 at 3.18 Å) and 1 Au at 2.91 Å", "Ag3": "8 Zn (2 at 2.73, 2 at 2.78 and 4 at 2.81 Å), 4 Ag (2 at 2.93, 1 at 2.98 and 1 at 3.18 Å) and 1 Au at 3.07 Å", "Au": "6 Zn (2 at 2.64, 2 at 2.65 and 2 at 2.68 Å), 3 Ag (1 at 2.78, 1 at 2.91 and 1 at 3.07 Å) and 2 Au at 2.93 Å", "Zn1": "8 Ag at 2.81 Å and 4 Zn (2 at 2.83 and 2 at 2.93 Å) [cuboctahedron]", "Zn2": "4 Au at 2.65 Å, 4 Ag at 2.78 Å and 2 Zn at 2.93 Å", "Zn3": "4 Au at 2.68 Å, 6 Ag (4 at 2.87 and 2 at 3.07 Å) and 2 Zn at 2.93 Å", "Zn4": "8 Ag (4 at 2.73 and 4 at 2.74 Å) and 3 Zn (1 at 2.83 and 2 at 2.93 Å)", "Zn5": "3 Zn (1 at 2.58 and 2 at 2.93 Å), 2 Au at 2.64 Å and 6 Ag (2 at 2.71, 2 at 2.81 and 2 at 2.95 Å)"}, "lowest_mixture_of_other_formulas": [{"formula": "AgAuZn2", "space_group": "Fm-3m", "share_of_atoms": 0.611, "formation_energy_eV_per_atom": -0.158, "structure_is_from": "the Materials Project"}, {"formula": "Ag2Zn", "space_group": "P-62m", "share_of_atoms": 0.333, "formation_energy_eV_per_atom": -0.038, "structure_is_from": "Alexandria"}, {"formula": "AuZn3", "space_group": "Pm-3n", "share_of_atoms": 0.056, "formation_energy_eV_per_atom": -0.18, "structure_is_from": "the Materials Project"}], "energy_above_that_mixture_meV_per_atom": 33}, "notes_on_the_results": {"notes": ["No lower state came from starting with parallel spins."]}, "run_times": {"relaxation_and_ground_state": ["The learned potential PET-MAD, first guess at the structure, which DFT may not use (24 atoms): 18 s on 4 vCPUs (AMD EPYC).", "r²SCAN single point, 2 runs (24 atoms, spin-polarised): 46 s (24 k-points) and 52 s (32 k-points) on 4 vCPUs (Intel Xeon).", "r²SCAN single point, 8 runs (24 atoms): from 8 s (108 k-points, light settings) to 52 s (264 k-points) on 16 vCPUs, summing to 3.0 min.", "r²SCAN relaxation, 5 runs (24 atoms): from 8 s (40 k-points, 4 steps) to 94 s (240 k-points, 6 steps) on 16 vCPUs, summing to 4.5 min.", "r²SCAN single point with band energies (24 atoms, 126 k-points, bands at 120 k-points): 64 s on 16 vCPUs (Intel Xeon).", "r²SCAN single point with density of states (24 atoms, 48 k-points, 384-point k-mesh for the density of states): 36 s on 16 vCPUs (Intel Xeon).", "r²SCAN+SOC single point with density of states (24 atoms, 48 k-points, 384-point k-mesh for the density of states): 2.2 min on 16 vCPUs (Intel Xeon).", "Together these used 3.1 vCPU-hours."]}}